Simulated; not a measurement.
{"material": "amorphous Lu₁O₁.₂₉N₀.₁₄ on monolayer MoS₂", "family": "amorphous insulators on monolayer channels", "design": {"channel": "MoS2", "host": "Lu", "guest": null, "share": 0.3, "nitrogen": 0.1}, "what": "one periodic stack of partly crystallised Lu₁O₁.₂₉N₀.₁₄ and monolayer MoS₂, with two interfaces", "formula": "Lu45Mo12H8N7O61S24", "method": "A stack is periodic, with one perfect trigonal prismatic sheet of 12 formula units between the two faces of a film of the insulator. The film was melted and quenched alone by the learned potential PET-MAD, with every mass set to 25 u, and four hydrogens on each face, which extra anions balance (two H₂O in an oxide). Restraints kept it within 21 Å, the anions apart, and each hydrogen on an anion near its face. That potential, with D3's dispersion, laid the sheet on the film and set the stack's height. Then r²SCAN+rVV10 relaxed its atoms for up to about eight steps at Γ, and r²SCAN at one other k-point lined up the sheet and the film's middle by the potentials at their atoms. The insulator's edges are medians over 6 cells of the glass alone, which PET-MAD quenched and r²SCAN relaxed. They are from PBE0 with 1/ε∞ of exact exchange, in one snapshot of PET-MAD's zero-point and 300 K vibrations. The sheet is cut from the 2H crystal, as r²SCAN+rVV10 relaxes that. Its edges are the free sheet's in HSE06, each moved as spin–orbit coupling moves r²SCAN's. The code is our DFT code, but for the crystal, the spin–orbit shifts and the glass's ε∞, which are VASP's.", "check_against_measurements": {"summary": "This method failed its check, against 20 barriers for holes by photoemission on MoS₂ and WS₂ of one or more layers. A change of insulator was 1.31 eV off (root mean square), where 0.5 was allowed and predicting no change gives 1.28. The values were 1.0 eV off, and the worst, one each of TiO₂ and ZnO, 2.5 eV. Three changes of channel on silica were 0.95 eV off, against 0.57. Six conduction edges by internal photoemission were from 0.4 eV too low to 1.4 eV too high. These figures are from before hydrogen was tethered to the anions in the melt. The channel's gap, which the barrier for electrons subtracts, is unchecked, as are the density, the permittivity and the bonds.", "properties": {}}, "caveats": ["The barriers rest on the dipoles of the film's faces, which the potential and the assumed amount of hydrogen set, and the standard errors leave that out. The potential feels no long-range field, and nothing keeps a film unpolarised. So a stack's barriers are for the film's middle, between faces whose own can differ by 2 eV. An insulator that is grown on a sheet may meet it quite differently, and its screening of the sheet's gap isn't included.", "A stack has a gap if r²SCAN gives it over 0.3 eV at its one k-point. The others are averaged in, and the mean is unsound if they are the majority.", "By our own rule, a cell is partly crystallised if its cations' strongest Bragg peak is over half a perfect crystal's. Glassy ones have 0.15 to 0.4 of it, and some lie between.", "The hybrid's gaps of these glasses can miss those of real films by about 2 eV either way. Silica's is 9.9 eV against a measured 8.9 (Afanas'ev and Stesmans, 2000).", "The quick quench leaves defects in some films, such as molecules of water, or silicon with under four anions."], "this_stack": {"electron_barrier_ev": null, "hole_barrier_ev": null, "r2scan_gap_at_one_k_point_ev": 0.255}, "mean_of_all_stacks": {"electron_barrier_ev": null, "hole_barrier_ev": null, "percent_with_a_gap": 25.0}, "partly_crystallised": true, "strongest_bragg_peak_of_the_cations": 0.53, "closest_pair_across_without_hydrogen": {"atoms": "S–O", "angstrom": 2.83}, "hydrogens_on_no_anion": 0, "oxygens_with_two_or_more_hydrogens": 0, "quench_ps": 15.3, "structure_from_learned_potential": {"lattice_angstrom": [[11.0, 0.0, 0.0], [-5.5, 9.526, 0.0], [0.0, 0.0, 22.335]], "sites_fractional": [["Mo", 0.168, 0.6671, 0.0688], ["S", 0.8337, 0.334, 0.9976], ["S", 0.8363, 0.3338, 0.1381], ["Mo", 0.3349, 0.9995, 0.068], ["S", 0.0011, 0.666, 0.9994], ["S", 0.0019, 0.6672, 0.1387], ["Mo", 0.1666, 0.1648, 0.0684], ["S", 0.8321, 0.8298, 0.999], ["S", 0.8374, 0.8368, 0.1392], ["Mo", 0.3339, 0.5004, 0.0704], ["S", 0.0008, 0.1661, 0.9976], ["S", 0.9978, 0.1687, 0.1352], ["Mo", 0.4997, 0.8319, 0.07], ["S", 0.1709, 0.5028, 0.9987], ["S", 0.1652, 0.4994, 0.1383], ["Mo", 0.5, 0.3317, 0.0712], ["S", 0.1674, 0.9986, 0.9982], ["S", 0.1687, 0.9966, 0.1367], ["Mo", 0.6687, 0.6673, 0.0714], ["S", 0.3354, 0.3347, 0.0016], ["S", 0.3314, 0.3321, 0.14], ["Mo", 0.8337, 0.999, 0.0677], ["S", 0.5024, 0.6653, 0.0012], ["S", 0.5004, 0.6663, 0.1405], ["Mo", 0.6675, 0.169, 0.0683], ["S", 0.3356, 0.8335, 0.9992], ["S", 0.3341, 0.8339, 0.1388], ["Mo", 0.8369, 0.4999, 0.0696], ["S", 0.5003, 0.1686, 0.999], ["S", 0.4999, 0.1643, 0.1389], ["Mo", 0.0007, 0.8318, 0.0683], ["S", 0.6681, 0.4998, 0.0039], ["S", 0.6699, 0.4993, 0.1403], ["Mo", 0.0012, 0.3355, 0.0668], ["S", 0.6644, 0.9984, 0.0007], ["S", 0.6686, 0.0037, 0.1372], ["O", 0.1533, 0.2851, 0.6898], ["O", 0.9476, 0.8926, 0.8295], ["Lu", 0.5363, 0.6718, 0.2883], ["O", 0.3076, 0.5295, 0.279], ["Lu", 0.8713, 0.0266, 0.2789], ["Lu", 0.3104, 0.8905, 0.4019], ["O", 0.4819, 0.679, 0.4683], ["Lu", 0.7065, 0.3742, 0.728], ["O", 0.6583, 0.2327, 0.271], ["O", 0.5002, 0.17, 0.7116], ["Lu", 0.1826, 0.5866, 0.8382], ["O", 0.8362, 0.6451, 0.4263], ["Lu", 0.6058, 0.1807, 0.4439], ["Lu", 0.1741, 0.3127, 0.3031], ["O", 0.3743, 0.037, 0.8511], ["Lu", 0.1578, 0.0049, 0.3126], ["O", 0.2532, 0.1528, 0.7742], ["O", 0.8234, 0.325, 0.4061], ["Lu", 0.61, 0.8658, 0.4164], ["O", 0.3658, 0.4303, 0.4077], ["Lu", 0.455, 0.3103, 0.5432], ["O", 0.4983, 0.6636, 0.6637], ["O", 0.454, 0.0786, 0.3564], ["O", 0.7584, 0.1252, 0.4922], ["O", 0.315, 0.3373, 0.8636], ["Lu", 0.1097, 0.6299, 0.5823], ["O", 0.5607, 0.3439, 0.4015], ["O", 0.2003, 0.6766, 0.6736], ["Lu", 0.6412, 0.6166, 0.7094], ["Lu", 0.141, 0.2597, 0.5765], ["Lu", 0.3665, 0.2655, 0.6875], ["O", 0.6549, 0.7121, 0.7979], ["Lu", 0.3277, 0.2196, 0.4143], ["N", 0.0138, 0.6586, 0.8398], ["O", 0.9399, 0.6743, 0.6318], ["Lu", 0.4759, 0.9127, 0.8358], ["N", 0.709, 0.0271, 0.8571], ["O", 0.1315, 0.8851, 0.7162], ["Lu", 0.7969, 0.9382, 0.793], ["Lu", 0.149, 0.2802, 0.79], ["Lu", 0.4967, 0.6137, 0.5637], ["O", 0.986, 0.551, 0.3239], ["O", 0.7954, 0.8548, 0.6937], ["Lu", 0.6292, 0.8942, 0.6613], ["Lu", 0.2484, 0.5013, 0.4581], ["Lu", 0.8163, 0.6648, 0.8395], ["O", 0.1008, 0.3931, 0.3757], ["O", 0.6543, 0.8877, 0.2558], ["O", 0.9262, 0.8479, 0.2999], ["O", 0.7819, 0.3313, 0.6442], ["O", 0.6706, 0.7407, 0.3682], ["Lu", 0.2701, 0.5201, 0.6672], ["O", 0.2744, 0.5081, 0.7706], ["Lu", 0.4576, 0.5604, 0.8319], ["Lu", 0.953, 0.5465, 0.4222], ["O", 0.0922, 0.1031, 0.2446], ["Lu", 0.8654, 0.3008, 0.5505], ["O", 0.965, 0.2487, 0.2673], ["N", 0.2036, 0.8244, 0.2931], ["N", 0.289, 0.6018, 0.5567], ["O", 0.0536, 0.3979, 0.6144], ["O", 0.5957, 0.5209, 0.2846], ["Lu", 0.5993, 0.5548, 0.4262], ["Lu", 0.5375, 0.3195, 0.3055], ["O", 0.2188, 0.8321, 0.5419], ["O", 0.4713, 0.9392, 0.6229], ["Lu", 0.1919, 0.0054, 0.5193], ["O", 0.0599, 0.3665, 0.856], ["Lu", 0.1652, 0.9383, 0.811], ["O", 0.261, 0.7924, 0.7866], ["O", 0.9337, 0.5115, 0.523], ["O", 0.0193, 0.0956, 0.3556], ["Lu", 0.8596, 0.335, 0.3092], ["O", 0.04, 0.2996, 0.5001], ["O", 0.4934, 0.4233, 0.759], ["Lu", 0.2062, 0.6164, 0.3273], ["Lu", 0.5654, 0.0097, 0.2949], ["O", 0.6497, 0.2855, 0.5405], ["O", 0.7928, 0.1039, 0.6205], ["Lu", 0.7643, 0.5116, 0.5777], ["Lu", 0.8444, 0.2582, 0.8331], ["O", 0.6243, 0.837, 0.5672], ["N", 0.6129, 0.5281, 0.5237], ["O", 0.4371, 0.8046, 0.3448], ["O", 0.191, 0.6576, 0.4223], ["O", 0.6048, 0.4957, 0.8742], ["O", 0.8307, 0.9512, 0.4517], ["Lu", 0.3431, 0.8974, 0.7032], ["Lu", 0.4598, 0.2524, 0.828], ["Lu", 0.4145, 0.8302, 0.5377], ["Lu", 0.5687, 0.16, 0.6222], ["O", 0.2526, 0.2399, 0.503], ["Lu", 0.8237, 0.9924, 0.5423], ["Lu", 0.9297, 0.2654, 0.6847], ["O", 0.4045, 0.132, 0.4823], ["O", 0.6731, 0.2957, 0.817], ["O", 0.3546, 0.3966, 0.609], ["Lu", 0.0281, 0.6476, 0.7335], ["O", 0.314, 0.221, 0.3163], ["N", 0.0265, 0.0183, 0.5773], ["O", 0.7382, 0.0672, 0.3533], ["O", 0.9189, 0.1565, 0.7674], ["O", 0.3638, 0.1437, 0.608], ["O", 0.9285, 0.416, 0.7479], ["O", 0.3924, 0.698, 0.8689], ["Lu", 0.9827, 0.8807, 0.6532], ["O", 0.812, 0.5986, 0.7499], ["O", 0.5425, 0.9214, 0.7436], ["Lu", 0.9101, 0.8507, 0.3995], ["O", 0.4862, 0.9464, 0.4582], ["O", 0.6098, 0.4392, 0.6513], ["Lu", 0.924, 0.1868, 0.4188], ["N", 0.1504, 0.9603, 0.4138], ["H", 0.8725, 0.7539, 0.2843], ["H", 0.2522, 0.8386, 0.2526], ["H", 0.1221, 0.1143, 0.2037], ["H", 0.1004, 0.7508, 0.2851], ["H", 0.6037, 0.4794, 0.917], ["H", 0.7262, 0.0101, 0.9002], ["H", 0.0643, 0.7109, 0.8783], ["H", 0.2821, 0.3276, 0.9043]]}, "structure_after_r2scan": {"lattice_angstrom": [[11.0, 0.0, 0.0], [-5.5, 9.526, 0.0], [0.0, 0.0, 22.335]], "sites_fractional": [["Mo", 0.2309, 0.7512, 0.0667], ["S", 0.8965, 0.4165, 0.997], ["S", 0.8973, 0.418, 0.138], ["Mo", 0.3994, 0.0844, 0.0655], ["S", 0.0643, 0.7515, 0.9968], ["S", 0.0636, 0.751, 0.1365], ["Mo", 0.2311, 0.251, 0.0661], ["S", 0.8961, 0.9187, 0.9974], ["S", 0.8948, 0.9149, 0.1373], ["Mo", 0.3957, 0.5841, 0.0662], ["S", 0.0626, 0.2498, 0.9973], ["S", 0.0669, 0.2535, 0.1368], ["Mo", 0.5649, 0.9168, 0.0676], ["S", 0.227, 0.5829, 0.9967], ["S", 0.2299, 0.5848, 0.1369], ["Mo", 0.5645, 0.4184, 0.0661], ["S", 0.2303, 0.083, 0.996], ["S", 0.2346, 0.084, 0.1347], ["Mo", 0.7296, 0.7503, 0.0671], ["S", 0.3971, 0.4194, 0.997], ["S", 0.3974, 0.4176, 0.1364], ["Mo", 0.8978, 0.0847, 0.0684], ["S", 0.5641, 0.7509, 0.9966], ["S", 0.5612, 0.747, 0.1366], ["Mo", 0.7306, 0.2518, 0.068], ["S", 0.3997, 0.9164, 0.9965], ["S", 0.3989, 0.9187, 0.1371], ["Mo", 0.898, 0.5842, 0.0669], ["S", 0.5655, 0.251, 0.9961], ["S", 0.5624, 0.2522, 0.1364], ["Mo", 0.0632, 0.9173, 0.0667], ["S", 0.7349, 0.588, 0.997], ["S", 0.7302, 0.583, 0.137], ["Mo", 0.0631, 0.4173, 0.0672], ["S", 0.7325, 0.0861, 0.9992], ["S", 0.7301, 0.0846, 0.1383], ["O", 0.1383, 0.2589, 0.6923], ["O", 0.9302, 0.8598, 0.8352], ["Lu", 0.513, 0.6474, 0.2859], ["O", 0.2839, 0.5072, 0.2776], ["Lu", 0.8497, 0.0024, 0.2801], ["Lu", 0.2935, 0.8731, 0.4061], ["O", 0.468, 0.6671, 0.4705], ["Lu", 0.6969, 0.3517, 0.7305], ["O", 0.6346, 0.2098, 0.2709], ["O", 0.4861, 0.151, 0.7178], ["Lu", 0.1608, 0.5553, 0.8395], ["O", 0.8187, 0.6265, 0.4261], ["Lu", 0.5999, 0.1681, 0.4527], ["Lu", 0.1456, 0.2886, 0.3019], ["O", 0.3548, 0.0084, 0.8537], ["Lu", 0.1551, 0.9824, 0.3117], ["O", 0.2341, 0.1235, 0.7753], ["O", 0.807, 0.3042, 0.4094], ["Lu", 0.5905, 0.8413, 0.4126], ["O", 0.3527, 0.4121, 0.4155], ["Lu", 0.4338, 0.2811, 0.545], ["O", 0.4811, 0.6368, 0.6656], ["O", 0.3836, 0.0313, 0.337], ["O", 0.7482, 0.1081, 0.4957], ["O", 0.2958, 0.3022, 0.8665], ["Lu", 0.0977, 0.6138, 0.582], ["O", 0.5432, 0.3193, 0.3966], ["O", 0.1834, 0.6528, 0.6741], ["Lu", 0.6213, 0.59, 0.7132], ["Lu", 0.123, 0.2329, 0.5771], ["Lu", 0.3501, 0.2425, 0.6888], ["O", 0.6357, 0.682, 0.8038], ["Lu", 0.3079, 0.2006, 0.4141], ["N", 0.9936, 0.6245, 0.844], ["O", 0.9245, 0.6527, 0.6342], ["Lu", 0.4542, 0.8814, 0.8367], ["N", 0.6881, 0.9948, 0.8601], ["O", 0.1139, 0.8611, 0.7174], ["Lu", 0.7822, 0.9065, 0.7971], ["Lu", 0.1327, 0.2512, 0.7912], ["Lu", 0.4789, 0.588, 0.5647], ["O", 0.96, 0.5224, 0.3249], ["O", 0.7768, 0.8285, 0.6997], ["Lu", 0.6124, 0.8685, 0.664], ["Lu", 0.2306, 0.4852, 0.4592], ["Lu", 0.7974, 0.6302, 0.8431], ["O", 0.0811, 0.3697, 0.3756], ["O", 0.6313, 0.8681, 0.2522], ["O", 0.9115, 0.8287, 0.2997], ["O", 0.77, 0.3088, 0.6474], ["O", 0.6431, 0.7085, 0.3645], ["Lu", 0.2531, 0.4961, 0.6686], ["O", 0.2554, 0.4799, 0.7734], ["Lu", 0.4368, 0.5283, 0.8355], ["Lu", 0.9351, 0.527, 0.4232], ["O", 0.0702, 0.0753, 0.244], ["Lu", 0.8564, 0.2828, 0.554], ["O", 0.938, 0.2226, 0.2631], ["N", 0.1696, 0.7865, 0.2805], ["N", 0.274, 0.5829, 0.558], ["O", 0.0403, 0.374, 0.6166], ["O", 0.5655, 0.4933, 0.2692], ["Lu", 0.5843, 0.5313, 0.4284], ["Lu", 0.5108, 0.2976, 0.3015], ["O", 0.2089, 0.8124, 0.5379], ["O", 0.455, 0.9143, 0.6242], ["Lu", 0.167, 0.9775, 0.5171], ["O", 0.0429, 0.3362, 0.8607], ["Lu", 0.1471, 0.9118, 0.8122], ["O", 0.2379, 0.7638, 0.7878], ["O", 0.9171, 0.4906, 0.5248], ["O", 0.9955, 0.0755, 0.3561], ["Lu", 0.8346, 0.3058, 0.3115], ["O", 0.0302, 0.2843, 0.5009], ["O", 0.4706, 0.3985, 0.7624], ["Lu", 0.184, 0.5992, 0.3252], ["Lu", 0.5387, 0.9861, 0.2932], ["O", 0.6324, 0.2592, 0.5441], ["O", 0.7753, 0.0784, 0.6236], ["Lu", 0.7465, 0.4877, 0.581], ["Lu", 0.8283, 0.2276, 0.8353], ["O", 0.6089, 0.8111, 0.5708], ["N", 0.5946, 0.4995, 0.5251], ["O", 0.4141, 0.7833, 0.3433], ["O", 0.172, 0.6397, 0.4209], ["O", 0.5849, 0.4601, 0.8777], ["O", 0.8064, 0.9264, 0.4505], ["Lu", 0.3246, 0.8716, 0.7035], ["Lu", 0.4451, 0.2218, 0.8258], ["Lu", 0.4065, 0.8107, 0.5365], ["Lu", 0.5553, 0.1357, 0.627], ["O", 0.2311, 0.2064, 0.5049], ["Lu", 0.8034, 0.9665, 0.5427], ["Lu", 0.9159, 0.2391, 0.6872], ["O", 0.3861, 0.1071, 0.4782], ["O", 0.6615, 0.2712, 0.82], ["O", 0.3363, 0.3708, 0.6096], ["Lu", 0.0125, 0.6231, 0.7342], ["O", 0.2899, 0.2101, 0.3162], ["N", 0.006, 0.9913, 0.578], ["O", 0.7157, 0.0491, 0.3516], ["O", 0.9025, 0.1269, 0.7705], ["O", 0.3529, 0.1202, 0.6118], ["O", 0.9191, 0.3921, 0.7513], ["O", 0.3713, 0.6686, 0.8721], ["Lu", 0.9633, 0.8572, 0.6557], ["O", 0.7961, 0.5733, 0.7528], ["O", 0.5193, 0.8934, 0.7452], ["Lu", 0.8966, 0.8337, 0.3986], ["O", 0.4797, 0.9353, 0.4558], ["O", 0.5952, 0.4156, 0.6558], ["Lu", 0.9097, 0.168, 0.4209], ["N", 0.1287, 0.9371, 0.4138], ["H", 0.8607, 0.7323, 0.2862], ["H", 0.235, 0.8171, 0.2442], ["H", 0.1118, 0.1022, 0.2051], ["H", 0.0716, 0.7199, 0.264], ["H", 0.5786, 0.4287, 0.9184], ["H", 0.6951, 0.9666, 0.903], ["H", 0.0492, 0.6865, 0.88], ["H", 0.2508, 0.2883, 0.9048]]}, "definitions": "The barrier for holes is the channel's valence edge less the insulator's, and that for electrons is the insulator's conduction edge less the channel's. By our own rule, the glass's valence edge passes over one filled level for every 20 anions, which in oxides usually puts it 0.2 to 0.7 eV under the highest, and with nitrogen can put it further. Its conduction edge passes over up to as many empty levels that are spread over fewer than ten atoms.", "notes_on_the_results": {"why_null": "Most of this design's stacks have no gap, so charge can cross their interfaces and pin the line-up. The mean barriers are left null, as are those of each stack with no gap."}, "run_times": ["r²SCAN and HSE06 on the channel in our DFT code, 2 runs (3 to 12 atoms): 8 to 30 s each on 16 vCPUs (AMD EPYC, Intel Xeon).", "melt, quench and vibrations of the glass with PET-MAD, 6 runs (102 atoms): 1,807 to 3,813 s each on 4 vCPUs (AMD EPYC).", "r²SCAN relaxation of the glass in our DFT code, 6 runs (102 atoms): 217 to 695 s each on 16 vCPUs (AMD EPYC).", "levels of the glass in our DFT code, once with HSE06 and twice with dielectric-dependent PBE0, 6 runs (102 atoms): 584 to 1,230 s each on 16 vCPUs (AMD EPYC, Intel Xeon).", "melt and quench of the film with PET-MAD, 16 runs (121 atoms): 1,687 to 3,472 s each on 4 vCPUs (AMD EPYC).", "relaxation of the sheet on the film with PET-MAD and D3, 16 runs (157 atoms): 213 to 610 s each on 4 vCPUs (AMD EPYC, Intel Xeon).", "r²SCAN+rVV10 relaxation of the stack in our DFT code, 16 runs (157 atoms): 114 to 270 s each on 16 vCPUs (AMD EPYC, Intel Xeon)."]}